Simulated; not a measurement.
{"formula": "Ba3Sn2O7", "space_group": "I4/mmm", "property": "point defect", "of": {"defect": "Al on Sn's site"}, "method": {"name": "HSE06 supercell at one k-point, with the atoms held where r²SCAN left them after a search in PBEsol, and corrected for its size", "program": "VASP 6.6.1, with our DFT code for the band gap and the permittivities, and pydefect 0.10.1 for the correction", "known_error": "Only two deep acceptors' levels were checked, which were 0.06 and 0.13 eV deeper than measured; it binds localised holes less deeply than our study in r²SCAN, by up to 2 eV in the widest gaps."}, "notes": ["Charges from +1 to −1 were calculated, in a supercell of 108 atoms whose images lie 12.4 Å apart. There, at one mean-value k-point, away from Γ, VASP relaxed ten defect structures with PBEsol, and then, with r²SCAN, the best at each charge that the defect held. A relaxation stops, often at its first step in the second functional, once it is predicted to gain under 4 meV more in the first or 8 meV in the second, and that gain is counted. One that runs out of steps may have up to 50 meV left. The size correction (after Kumagai and Oba) uses a static permittivity of 14.0 to 18.8 by axis.", "VASP then ran HSE06 on four of the defect's structures and on the perfect cell, with the atoms held. Those are the states that were stable in r²SCAN or might become so, and the hybrid hasn't tested any other charge. The valence-band top is the perfect cell's highest level, moved by r²SCAN's step from its k-point to the true top, and the gap of 3.5 eV is HSE06's by our DFT code. These values leave out spin–orbit coupling, which hardly changes the ground state's gap.", "Each charge's spin was chosen at a k-point that splits degenerate levels, and in PBEsol unless another came close there, so a higher one may be the true one. Only the nearest neighbours are listed, so longer bonds may be left out.", "The remaining notes are on the crystal's structure and ground state.", "The gap in r²SCAN is typically 20 to 30% too narrow, by our tests."], "caution": "Some of these results are doubtful; see the notes after them.", "values": {"host_band_gap_eV": 3.54, "stable_charges": null, "transition_levels": [{"charges": "+1/0", "above_valence_band_eV": null, "below_conduction_band_eV": null}, {"charges": "0/-1", "above_valence_band_eV": 0.97, "below_conduction_band_eV": 2.57}]}, "structure": {"cell": {"a": 4.148, "c": 21.564}, "sites": [["Ba", "2a", 0, 0, 0], ["Ba", "4e", 0, 0, 0.1853], ["Sn", "4e", 0, 0, 0.4038], ["O", "2b", 0, 0, 0.5], ["O", "4e", 0, 0, 0.3084], ["O", "8g", 0, 0.5, 0.0952]], "relaxed_in": "r²SCAN", "starting_structure": "a calculated one from the Open Quantum Materials Database"}, "ground_state": {"method": "r²SCAN", "program": "our DFT code", "energy_above_hull_meV_per_atom": 0, "magnetic_order": "none"}, "notes_on_the_results": {"notes": ["The study in r²SCAN has these doubts. At a charge of +1, but for the move of the valence-band top to HSE06's, holes are bound hardly more deeply than in the perfect crystal, if at all, and may lie on the host. So that charge isn't counted. By this method a hole also traps itself in the perfect crystal, by 0.39 eV, so no more than the rest of its depth binds it to the defect. Whether a charge more positive than 0 is stable isn't known, since that turns on an energy that this method can't give. The hybrid ran only on its structures, so a level beside a charge of +1 isn't settled here either.", "As the Fermi level rises through the gap, the defect's charge seems to go from +1 to 0, then −1. (+1/0) isn't settled, and came out 0.23 eV above the valence-band top and 3.31 eV below the conduction-band bottom. (0/−1) lies 0.97 eV above the valence-band top and 2.57 eV below the conduction-band bottom.", "Counting from the valence-band top, the study from r²SCAN's energies, in the same gap, has (+1/0) unsettled at 0.83 eV; (0/−1) at 1.25 eV. That study's energy at a charge of 0 isn't plain r²SCAN's, whose self-interaction tends to spread a carrier. The trapped hole's energy is taken from its orbital, as calculated in the same structure without that carrier. Not all of that study's levels are settled.", "At a charge of −1, it has 6 O at 1.94 to 2.02 Å, where Sn had 6 O at 2.07 Å. At a charge of 0, with one unpaired electron and 70% of the atoms' spin on one O, it has 6 O at 1.90 to 2.04 Å, where Sn had 6 O at 2.07 Å. At a charge of +1, with two unpaired electrons and 51% of the atoms' spin on two O, it has 6 O at 1.89 to 1.99 Å, where Sn had 6 O at 2.07 Å.", "At a charge of +1, HSE06 leaves a force of 0.8 eV/Å, net of any in the perfect cell, on an atom, so that state might gain up to some tenths of an eV by relaxing. With self-interaction taken out, the study in r²SCAN traps a hole 1.25 eV from the valence-band top, at a charge of 0. Methods can differ by half an eV or more on such a carrier, even on one structure.", "HSE06 often makes so wide a gap too narrow, by a few tenths of an eV or, in the widest, by over 2 eV, so levels may lie further from one edge or both than is given, and one just inside the true gap may be missed."]}, "run_times": {"this_property": ["Our DFT code, r²SCAN single point (12 atoms, 64 k-points): 6 s on 4 vCPUs (Intel Xeon 6975P-C).", "Our DFT code, HSE06 single point with band energies (12 atoms, 64 k-points, bands at 1 k-point): 16 min on 16 vCPUs (Intel Xeon).", "Our DFT code, r²SCAN single point with band energies (12 atoms, 147 k-points, bands at 4 k-points): 6 s on 4 vCPUs (AMD EPYC).", "Our DFT code, r²SCAN DFPT Γ-point phonons, permittivity and Born charges with their ground state (12 atoms, 100 k-points, further k-points of its own for the field's response): 27 s on 16 vCPUs (AMD EPYC).", "pydefect, finite-size charge corrections, 20 runs: 1 to 3 s each on 4 vCPUs, summing to 42 s.", "Its runs, timed or not, include those on the perfect crystal, and the semilocal search for the defect's structures."]}}